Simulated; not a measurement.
{"formula": "CsRhIrSb2", "space_group": "I-4m2", "property": "Bader charges", "method": {"name": "r²SCAN+rVV10, with Bader's analysis of the density", "program": "our DFT code", "known_error": "In our tests on over 100 crystals, our DFT code's and VASP's mean charges of an element differed by 0.01 e in the median, and by about 0.3 e at most, in perchlorates, where our DFT code's match a calculation with all the electrons."}, "notes": ["A Bader charge is not an oxidation state: in a salt it's usually smaller, and in an alloy it also counts how the atoms share the space.", "Our own script averages the atoms' charges, and gives any maximum of the density on a bond between two like atoms of a non-metal or metalloid to those atoms.", "Electrons between the atoms, as in an electride, count as an atom's unless the density has a maximum there.", "The values leave out spin–orbit coupling."], "values": {"mean_charges_e": {"Cs": 0.71, "Rh": -0.39, "Ir": -0.73, "Sb": 0.21}, "mean_basin_volumes_Å3": {"Cs": 35.2, "Rh": 19.8, "Ir": 23.4, "Sb": 29.0}}, "structure": {"cell": {"a": 4.164, "c": 15.742}, "sites": [["Cs", "2a", 0, 0, 0], ["Rh", "2c", 0, 0.5, 0.25], ["Ir", "2d", 0, 0.5, 0.75], ["Sb", "4e", 0, 0, 0.3471]], "relaxed_in": "r²SCAN+rVV10", "starting_structure": "a calculated one from the Open Quantum Materials Database"}, "ground_state": {"method": "r²SCAN+rVV10", "program": "our DFT code", "energy_above_hull_meV_per_atom": 0, "magnetic_order": "none"}, "run_times": {"this_property": ["Our DFT code, r²SCAN+rVV10 single point with Bader charges (5 atoms, 800 k-points): 40 s on 4 vCPUs (Intel Xeon)."]}}